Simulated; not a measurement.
{"formula": "PaWO4", "space_group": "I-4m2", "property": "magnetic ground state among collinear orders", "method": {"name": "r²SCAN+U (U = 3 eV on W)", "program": "dft", "known_error": "On oxides and halides with a U in our tests, it told rightly whether a magnet has a net moment or is an antiferromagnet in 158 of 184, missed measured ordered moments by 0.3 μB on average, and gave an order to 10 of 11 that really have none."}, "notes": ["The moments are spins alone, and a site's is that within a sphere whose radius is about 0.4 of its atom's shortest bond. That holds only a third to three quarters of a 4d or 5d ion's spin.", "The values with spin–orbit coupling rest on a further run, with no atom moved and the spins started along c. All the others leave it out.", "Few compounds of Pa have been made, so a missing competing phase is likelier than usual.", "The gap in r²SCAN+U may be too narrow, but a U on Mo or W can also open a gap in a crystal that is really a metal.", "The magnetic orders were compared without spin–orbit coupling, which is strong on W, and can change which is lowest."], "caution": "Some of these results are doubtful; see the notes after them.", "structure": {"cell": {"a": 4.284, "c": 10.063}, "sites": [["Pa", "2a", 0, 0, 0], ["W", "2c", 0, 0.5, 0.25], ["O", "4e", 0, 0, 0.2169], ["O", "4f", 0, 0.5, 0.0395]], "relaxed_in": "r²SCAN+U (U = 3 eV on W)", "starting_structure": "a calculated one from the Alexandria database"}, "values": {"magnetic_order": "antiferromagnetic", "kind_of_order_is_decided_in_this_method": true, "net_moment_μB_per_formula_unit": 0.0, "site_moments_μB": {"W": [1.4, -1.4]}, "with_spin_orbit": {"sizes_of_spin_moments_μB": {"W": 1.38}}, "without_it_on_the_same_k_points": {"sizes_of_spin_moments_μB": {"W": 1.4}}, "list_of_orders": [{"order": "the ground state's order (spins opposed in all of the W–W pairs at 4.29 Å and half at 5.91 Å)", "energy_meV_per_magnetic_atom": -21}, {"order": "spins opposed in 3/4 of the W–W pairs at 4.29 Å and half at 5.91 Å", "energy_meV_per_magnetic_atom": -18.0}, {"order": "spins opposed in half of the W–W pairs at 4.29 Å and half at 5.91 Å", "energy_meV_per_magnetic_atom": -12.4}, {"order": "spins opposed in none of the W–W pairs at 4.29 Å and all at 5.91 Å", "energy_meV_per_magnetic_atom": -5.8}, {"order": "parallel spins", "energy_meV_per_magnetic_atom": 0}]}, "ground_state": {"method": "r²SCAN+U", "program": "dft", "energy_above_hull_meV_per_atom": 219}, "notes_on_the_results": {"notes": ["By their coarse meshes of k-points, the list's energies can be several meV off.", "The lowest calculated mixture of competing phases rests on the fitted energy of W, with which that metal's compounds are usually off by 0.1 eV for each of its atoms, and seldom by over 0.3. Alloys and other metal-rich compounds of W are left out in r²SCAN+U, and one of them might lower the mixture.", "Spins are opposed in all of the W–W pairs at 4.28 Å and in half at 5.87 Å. The spins form alternating (110) layers, 3.0 Å apart. The pairs that O bridges at over 140° are W–O–W at 4.28 Å (162°), all opposed.", "This is the lowest state found from six collinear starts. The list's distances and energies, per W, are from rougher runs with fewer k-points, on the structure relaxed from parallel spins. With the two compared states relaxed and with the full k-points, this state lies 26 meV per W below parallel spins. The list leaves out the state without moments, which lies at +2052."]}}